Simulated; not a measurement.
{"formula": "Y3In3HfTe8", "space_group": "R-3m", "property": "Bader charges", "method": {"name": "r²SCAN+rVV10, with Bader's analysis of the density", "program": "our DFT code", "known_error": "In our tests on over 100 crystals, our DFT code's and VASP's mean charges of an element differed by 0.01 e in the median, and by about 0.3 e at most, in perchlorates, where our DFT code's match a calculation with all the electrons."}, "notes": ["Sites are numbered by element in the order of the structure's list, and are given only where an element's atoms differ by 0.05 e or more.", "A Bader charge is not an oxidation state: in a salt it's usually smaller, and in an alloy it also counts how the atoms share the space.", "Our own script averages the atoms' charges, and gives any maximum of the density on a bond between two like atoms of a non-metal or metalloid to those atoms.", "Electrons between the atoms, as in an electride, count as an atom's unless the density has a maximum there.", "The values leave out spin–orbit coupling."], "caution": "The crystal's structure or ground state is in some doubt; see the notes after the results.", "values": {"mean_charges_e": {"Y": 1.82, "In": 0.59, "Hf": 1.86, "Te": -1.14}, "charges_of_unlike_sites_e": {"Te1": -1.19, "Te2": -1.12}, "mean_basin_volumes_Å3": {"Y": 16.5, "In": 29.0, "Hf": 15.5, "Te": 43.9}}, "structure": {"cell": {"a": 8.589, "c": 23.986}, "sites": [["Y", "9d", 0.5, 0, 0.5], ["In", "9e", 0.5, 0, 0], ["Hf", "3b", 0, 0, 0.5], ["Te", "6c", 0, 0, 0.2415], ["Te", "18h", 0.1588, 0.8412, 0.5722]], "relaxed_in": "r²SCAN+rVV10", "starting_structure": "a calculated one from the Alexandria database"}, "ground_state": {"method": "r²SCAN+rVV10", "program": "our DFT code", "energy_above_hull_meV_per_atom": 33, "magnetic_order": "none"}, "notes_on_the_results": {"notes": ["The remaining notes are on the crystal's structure and ground state.", "The ground state's bands, in r²SCAN+rVV10, touch or overlap only slightly, and that functional can close a real gap."]}, "run_times": {"this_property": ["Our DFT code, r²SCAN+rVV10 single point with Bader charges (15 atoms, 6×6×6 k-mesh): 23 s on 16 vCPUs (AMD EPYC)."]}}